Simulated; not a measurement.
{"formula": "FeNb4S8", "space_group": "P6_3/mmc", "property": "surface energy and work function", "of": {"face": "(1 0 -1 1)", "termination": "half a plane of Fe, with 2 S at 0.24 Å, 2 S at 1.10 Å and 4 Nb at 1.34 Å beneath it as cut"}, "method": {"name": "r²SCAN on a slab", "program": "dft", "known_error": "In our r²SCAN tests on four faces of Fe and Ni, work functions were 0.25 to 1.0 eV too low, and Fe's mean surface energy matched measurement; other magnets' are untested."}, "notes": ["The slab was started in the crystal's magnetic order, and no other was tried at the face.", "The surface stress is rough: in our test on one face of a metal, it went from 0.8 to 1.9 N/m with the mesh and the thickness.", "The moments are sizes, for each element's outermost atoms, however deep those lie. Each is within a sphere whose radius is about 0.4 of its atom's shortest bond, so a change in that bond at the face changes the value by that alone.", "The cut leaves half of one plane on each side, and a face that ends in a whole plane can have very different values.", "The cut breaks 13.3 Nb–S (2.49 to 2.50 Å), 8.9 Nb–Nb (3.35 to 3.46 Å), 3.3 Fe–S (2.44 to 2.45 Å) and 1.1 Fe–Nb (3.03 Å) bonds per nm², for the two new faces together.", "The slab is bare and stoichiometric. A learned potential (PET-OMat) chose its cut and starting positions, from which r²SCAN relaxed it. A reconstruction may have been missed, and no other thickness was tried.", "The remaining notes are on the crystal's structure and ground state.", "Without a U, r²SCAN can turn an insulating sulfide or selenide with moments into a metal, as r²SCAN did GaV₄S₈ in our tests, though most such metals had no gap in HSE06 either.", "r²SCAN can give a metal moments that are too large, or that the real one lacks, and can choose the wrong order."], "caution": "Some of these results are doubtful; see the notes after them.", "structure": {"cell": {"a": 6.707, "c": 12.121}, "sites": [["Fe", "2a", 0, 0, 0], ["Nb", "2b", 0, 0, 0.25], ["Nb", "6h", 0.4946, 0.9892, 0.25], ["S", "4f", "1/3", "2/3", 0.1196], ["S", "12k", 0.1676, 0.3352, 0.6221]], "relaxed_in": "r²SCAN", "starting_structure": "a calculated one from the Materials Project", "slab": {"atoms": 104, "thickness_A": 10.5, "surface_cell": {"a": 13.42, "b": 13.85, "gamma": 76.0}}}, "values": {"surface_energy_J_per_m2": 1.0, "work_function_eV": 5.47, "tensile_surface_stress_averaged_over_directions_N_per_m": 0.5, "outer_atoms_move_out_from_slab_middle_A": {"Fe": -1.06}, "moment_within_spheres_of_topmost_atoms_μB": {"Fe": 3.03}, "their_moment_within_spheres_in_the_crystal_μB": {"Fe": 3.5}}, "ground_state": {"method": "r²SCAN", "program": "dft", "energy_above_hull_meV_per_atom": 0, "magnetic_order": "antiferromagnetic"}, "notes_on_the_results": {"notes": ["Relaxing forms new Fe–S bonds of 2.32 Å in place of severed ones.", "It moves S atoms by up to 2.5 Å, so the values are of a face that has rearranged, and may no longer end as it was cut.", "The final run, on a finer mesh than the relaxation's, leaves forces of up to 0.19 eV/Å, so the moves are rough.", "Another cut of this face gives 1.07 J/m².", "The remaining notes are on the crystal's structure and ground state.", "Learned potentials relaxed some other structures of this formula and put them higher, and DFT didn't calculate them, so one may still be lower."]}, "run_times": {"this_property": ["The learned potential PET-OMat, first guess at the structure, which DFT may not use (52 atoms): 11 s on 4 vCPUs (AMD EPYC).", "The learned potential PET-OMat, screening and relaxations of candidate slabs, 5 runs: from 10 s (at most 96 atoms) to 7.4 min (at most 156 atoms, 6 faces) on 16 vCPUs (AMD EPYC), summing to 13 min.", "r²SCAN relaxation in a fixed cell, 5 runs (spin-polarised, cell with vacuum): from 3.7 min (52 atoms, 18 k-points, 9 steps) to 43 min (104 atoms, 9 k-points, 15 steps) on 16 vCPUs (AMD EPYC), summing to 78 min.", "r²SCAN single point, 8 runs (spin-polarised): from 2.5 min (52 atoms, 45 k-points, cell with vacuum) to 24 min (104 atoms, 20 k-points, cell with vacuum) on 16 vCPUs (AMD EPYC), summing to 59 min.", "Together these used 40 vCPU-hours.", "These runs were for 5 cuts of its faces together."]}}